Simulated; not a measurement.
{"formula": "LaBS3", "space_group": "C2/m", "property": "elastic stiffness", "method": {"name": "r²SCAN, from the stresses under strains of about 1% with the atoms relaxed, at 0 K", "program": "dft", "known_error": "In our tests of r²SCAN on semiconductors and insulators without moments, the bulk modulus was typically 6% from the measured one (167 crystals), and the shear modulus 4%, mostly too high (57)."}, "notes": ["The constants are the independent ones, in Voigt's notation, with x along a and y in the plane of a and b.", "The first three moduli are a polycrystal's, as Hill's means of Reuss's and Voigt's bounds, and they give the sound speeds and the Debye temperature. The hydrostatic bulk modulus is a single crystal's, in the limit of zero pressure. The minimum conductivity is Cahill's estimate of what vibrations alone would carry in the same solid fully disordered, at high temperature, and isn't the crystal's.", "An elastically stable crystal can still have unstable vibrations.", "The remaining notes are on the crystal's structure and ground state.", "The gap in r²SCAN is typically 20 to 30% too narrow, by our tests."], "caution": "Some of these results are doubtful; see the notes after them.", "structure": {"cell": {"a": 10.349, "b": 8.309, "c": 4.576, "beta": 91.94}, "sites": [["La", "4i", 0.2012, 0, 0.7372], ["B", "4g", 0, 0.3394, 0], ["S", "4i", 0.4025, 0, 0.2108], ["S", "8j", 0.1187, 0.2101, 0.2243]], "relaxed_in": "r²SCAN", "starting_structure": "a calculated one from the Alexandria database"}, "values": {"bulk_modulus_GPa": 64.4, "shear_modulus_GPa": 19.5, "young_modulus_GPa": 53.0, "poisson_ratio": 0.36, "elastically_stable": true, "elastic_constants_GPa": {"C11": 72.5, "C12": 36.3, "C13": 58.5, "C22": 160, "C23": 51.2, "C33": 102, "C44": 35.1, "C55": 44.0, "C66": 4.0, "C15": 16.4, "C25": -0.4, "C35": 14.6, "C46": 6.2}, "density_g_per_cm3": 4.15, "hydrostatic_bulk_modulus_GPa": 59.4, "bulk_modulus_bounds_GPa": [59.4, 69.5], "shear_modulus_bounds_GPa": [9.8, 29.1], "universal_anisotropy_index": 10, "bulk_over_shear_modulus": 3.31, "young_moduli_along_x_y_z_GPa": [36.8, 130, 50.8], "linear_compressibilities_along_x_y_z_per_TPa": [11.5, 2.83, 2.54], "longitudinal_sound_speed_km_per_s": 4.67, "transverse_sound_speed_km_per_s": 2.16, "mean_sound_speed_km_per_s": 2.44, "debye_temperature_K": 269, "minimum_lattice_thermal_conductivity_W_per_m_K": 0.69}, "ground_state": {"method": "r²SCAN", "program": "dft", "energy_above_hull_meV_per_atom": 101, "magnetic_order": "none"}, "notes_on_the_results": {"notes": ["The crystal is so anisotropic that its polycrystal's shear modulus, and what follows from that, is only a rough guide.", "The remaining notes are on the crystal's structure and ground state.", "The crystal lies 101 meV per atom above another structure of this formula, one built by analogy with a form of PrBS₃, in space group Pna2_1."]}, "run_times": {"this_property": ["r²SCAN relaxation in a fixed cell for the elastic constants, 9 runs (10 atoms, 120 k-points): from 5 s (4 steps) to 21 s (5 steps) on 16 vCPUs, summing to 2.2 min."]}}